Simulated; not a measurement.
{"material": "amorphous Ge₁₃Ga₇Te₈₀", "nominal_atomic_percent": {"Ga": 7.0, "Ge": 13.0, "Te": 80.0}, "how_its_cells_were_made": "A learned potential (a NEP) cooled 6 melts of about 100 atoms (starting temperature 1200 K) at 0.7 K/ps, under 0.3 GPa, and another, PET-MAD, annealed them. VASP, in r²SCAN+rVV10 without spin, then relaxed each glass's atoms and volume at 0 K. The melts were cooled under a load, which was chosen to bring six trial glasses near their measured densities. So fast a quench leaves more disorder than a real glass has, and the composition may really crystallise or unmix.", "cells": 6, "density": {"method": "The volume that VASP's r²SCAN+rVV10 gave after the learned potential's quench.", "known_error": "It was about 4% under the measured density in 32 chalcogenide glasses and films.", "g_per_cm3": 5.5}, "thermal_conductivity": {"method": "Calculated by the harmonic theory of Allen and Feldman, in r²SCAN+rVV10 without spin, by our plane-wave PAW DFT code. That relaxed each cell's atoms again at its volume, to 0.003 eV/Å, and found its force constants by perturbation theory, at 420 eV and Γ. They were interpolated to 4×4×4 wavevectors. The long-ranged forces of the Born charges are left out in every cell, where the filled and empty levels at that k-point, which may be a defect's, lie within 0.5 eV, and the levels there are smeared by 0.05 eV. A mode's diffusivity sums its couplings to the others by the heat flux, and we gave that sum's delta function a Gaussian's standard deviation of 0.27 to 0.28 meV, which is four spacings of the lower half of the modes. The modes have Bose–Einstein statistics, and the structure is frozen at every temperature. Anharmonicity, the long free paths of sound waves, any electrons' heat and a film's interfaces are left out.", "known_error": "It usually reads low, and it failed its check on changes. For about 35 chalcogenide glasses and films at room temperature, it gave a median of about 0.75 of the measured value, and 0.6 to 1.15 for eight in ten. Most bulk selenides read about 0.7, as did Ge₂Sb₂Te₅, the best-measured film, while one laboratory's films and two Te-rich glasses mostly read high. It followed the changes among bulk Ge–Ga–Se glasses, but among like tellurides it did worse than assuming none. Other temperatures are unchecked, and many such glasses soften or crystallise below 600 K.", "numerical_tests": "In tests on about ten chalcogenide cells, another k-point moved the value at 300 K by up to 4%, and the recommended 500 eV by about 1% at most. Leaving out the Born charges' forces lowered it by 2 to 6%. VASP's force constants, with our own sum, gave 7% more in one cell. Twice the atoms moved GeSe₂'s by −1 ± 3%.", "cautions": ["Some of these results are doubtful; see the notes after them."], "at_300_k_w_per_m_k": 0.124, "its_standard_error_over_the_cells": 0.002, "by_cell_at_300_k_w_per_m_k": {"1": 0.117, "2": 0.126, "3": 0.128, "4": 0.129, "5": 0.124, "6": 0.123}, "thermal_diffusivity_at_300_k_mm2_per_s": 0.108, "by_temperature_w_per_m_k": {"100 K": 0.118, "150 K": 0.122, "200 K": 0.123, "250 K": 0.124, "300 K": 0.124, "400 K": 0.125, "500 K": 0.125, "600 K": 0.125}, "notes_on_the_results": {"cautions": ["In cell 5, some interpolated modes away from Γ are imaginary, and are left out.", "In cell 4, halving or doubling the Gaussian changes the value at 100 K by 11%."]}}, "minimum_thermal_conductivity": {"method": "Cahill and Pohl's formula, for comparison, with the speeds of sound from Voigt's averages of VASP's r²SCAN+rVV10 elastic constants. For those a learned potential proposed how the ions follow a strain.", "known_error": "It reads high. For about 35 chalcogenides, the value at 300 K was a median 1.3 times the measured one, and 1.1 to 2.1 for eight in ten. Such cells' Young's moduli average about 14% under the measured ones, so the speeds are probably a little low.", "longitudinal_and_transverse_speeds_km_per_s": [2.25, 1.22], "at_300_k_w_per_m_k": 0.24, "at_high_temperature_w_per_m_k": 0.24}, "thermodynamics": {"method": "Our harmonic sums over the same r²SCAN+rVV10 modes of our DFT code, at constant volume.", "known_error": "They weren't checked against measurements. They leave out anharmonicity, expansion, the glass transition and the configurational entropy.", "heat_capacity_j_per_g_k": {"100 K": 0.174, "150 K": 0.193, "200 K": 0.202, "250 K": 0.206, "300 K": 0.208, "400 K": 0.211, "500 K": 0.212, "600 K": 0.213}, "vibrational_entropy_at_300_k_j_per_k_and_mole_of_atoms": 48.5, "zero_point_energy_mev_per_atom": 19.1}, "vibrations": {"method": "Our sums over the same harmonic r²SCAN+rVV10 modes and Allen–Feldman diffusivities of our DFT code, with the cells pooled. A participation ratio is 1 where all atoms share a mode's energy equally.", "known_error": "They weren't checked against measurements. In four cells of various glasses, VASP's wavenumbers agreed within about 5 cm⁻¹ (root mean square). So small a cell describes the lowest band poorly, and overstates a localised mode's participation ratio.", "columns": ["per cent of the modes", "their mean diffusivity in mm²/s", "per cent of the conductivity at 300 K", "their mean participation ratio at Γ"], "by_wavenumber_per_cm": {"0 to 20": [3.5, 0.466, 15.4, 0.36], "20 to 40": [12.4, 0.249, 29.3, 0.48], "40 to 60": [16.2, 0.168, 25.7, 0.47], "60 to 80": [16.1, 0.116, 17.4, 0.44], "80 to 100": [10.2, 0.066, 6.3, 0.31], "100 to 120": [5.2, 0.029, 1.4, 0.14], "120 to 140": [7.8, 0.026, 1.9, 0.16], "140 to 160": [6.4, 0.02, 1.2, 0.11], "160 to 180": [6.3, 0.009, 0.5, 0.07], "180 to 200": [3.7, 0.005, 0.2, 0.05], "200 to 220": [5.9, 0.009, 0.4, 0.07], "220 to 240": [4.9, 0.008, 0.3, 0.05], "240 to 260": [1.3, 0.003, 0.0, 0.03], "260 to 280": [0.1, 0.0, 0.0, 0.02]}}, "run_times": ["r²SCAN+rVV10 relaxation, perturbation theory and Allen–Feldman sums in our DFT code, 6 runs (97 to 102 atoms): 4,535 to 6,139 s each on 16 vCPUs (AMD EPYC)."]}